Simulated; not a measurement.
{"formula": "Hf2In2C", "space_group": "R-3m", "property": "Bader charges", "method": {"name": "r²SCAN, with Bader's analysis of the density", "program": "our DFT code", "known_error": "In our tests on over 100 crystals, our DFT code's and VASP's mean charges of an element differed by 0.01 e in the median, and by about 0.3 e at most, in perchlorates, where our DFT code's match a calculation with all the electrons."}, "notes": ["A Bader charge is not an oxidation state: in a salt it's usually smaller, and in an alloy it also counts how the atoms share the space.", "Our own script averages the atoms' charges, and gives any maximum of the density on a bond between two like atoms of a non-metal or metalloid to those atoms.", "Electrons between the atoms, as in an electride, count as an atom's unless the density has a maximum there.", "The values leave out spin–orbit coupling."], "values": {"mean_charges_e": {"Hf": 1.61, "In": -0.46, "C": -2.31}, "mean_basin_volumes_Å3": {"Hf": 14.3, "In": 27.2, "C": 14.3}}, "structure": {"cell": {"a": 3.331, "c": 30.341}, "sites": [["Hf", "6c", 0, 0, 0.2935], ["In", "6c", 0, 0, 0.4539], ["C", "3a", 0, 0, 0]], "relaxed_in": "r²SCAN", "starting_structure": "a calculated one from the Alexandria database"}, "ground_state": {"method": "r²SCAN", "program": "our DFT code", "energy_above_hull_meV_per_atom": 34, "magnetic_order": "none"}, "run_times": {"this_property": ["Our DFT code, r²SCAN single point with Bader charges (5 atoms, 1,024 k-points): 23 s on 4 vCPUs (Intel Xeon)."]}}